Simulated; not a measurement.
{"series": "Ions by the loss of OEt from Al(OEt)ₙ, in the gas", "what_changes": "the number of OEt ligands, n", "about": "These values are gathered from the members' own records, and the series may have further members that aren't given here. A pair of members is compared in the methods that have both. The methods disagree on it if two put it in opposite orders, each by more than any stated margin, and it's otherwise too close to tell if one is within that margin. Signs are counted likewise. A percentage is null where the mean size is within the margin. Agreement between methods doesn't show that they're right.", "quantities": [{"quantity": "the threshold at 0 K of dissociative attachment, with the electron on what is lost, in eV", "methods_and_checks": ["A threshold is the least energy that an electron has to bring for the parts at rest, with no barrier or resonance calculated, and a negative one means that the step gives out energy. Single points in PySCF, in a triple-zeta basis with diffuse functions (quadruple zeta for CCSD(T)), on ωB97X-D3(BJ) structures, with a shared spin–orbit shift and, unless the value is vertical, zero-point energy. A member may never have been made. Each ion has the lowest form that any start reached. Other isomers weren't searched for, and may lie lower. Thresholds of attachment aren't checked against measurements."], "members": [{"member": "e⁻ + Al(OEt) → Al + OEt⁻", "ωB97M-V": 3.49, "PBE0-D3(BJ)": 3.3, "r²SCAN-D4": 3.28, "B2GP-PLYP-D3(BJ)": 3.43, "CCSD(T)": 3.42}, {"member": "e⁻ + Al(OEt)2 → Al(OEt) + OEt⁻", "ωB97M-V": 0.9, "PBE0-D3(BJ)": 1.15, "r²SCAN-D4": 1.27, "B2GP-PLYP-D3(BJ)": 1.14, "CCSD(T)": 1.08}, {"member": "e⁻ + Al(OEt)3 → Al(OEt)2 + OEt⁻", "ωB97M-V": 3.39, "PBE0-D3(BJ)": 3.13, "r²SCAN-D4": 3.08, "B2GP-PLYP-D3(BJ)": 3.3, "CCSD(T)": 3.32}], "agreement": {"margin": 0.05, "all methods": {"on_each_member's_sign": {"agree": 3, "disagree": 0}, "on_each_pair's_order": {"agree": 3, "disagree": 0}}, "PBE0-D3(BJ) against ωB97M-V": {"on_each_member's_sign": {"agree": 3, "disagree": 0}, "on_each_pair's_order": {"agree": 3, "disagree": 0}, "mean_difference": -0.0667, "mean_absolute_difference_as_percent_of_the_mean_size": 9.0, "mean_absolute_difference_in_changes_between_members_as_percent_of_their_mean_size": 19.7}, "r²SCAN-D4 against ωB97M-V": {"on_each_member's_sign": {"agree": 3, "disagree": 0}, "on_each_pair's_order": {"agree": 3, "disagree": 0}, "mean_difference": -0.05, "mean_absolute_difference_as_percent_of_the_mean_size": 11.4, "mean_absolute_difference_in_changes_between_members_as_percent_of_their_mean_size": 26.3}, "B2GP-PLYP-D3(BJ) against ωB97M-V": {"on_each_member's_sign": {"agree": 3, "disagree": 0}, "on_each_pair's_order": {"agree": 3, "disagree": 0}, "mean_difference": 0.03, "mean_absolute_difference_as_percent_of_the_mean_size": 5.0, "mean_absolute_difference_in_changes_between_members_as_percent_of_their_mean_size": 12.7}, "CCSD(T) against ωB97M-V": {"on_each_member's_sign": {"agree": 3, "disagree": 0}, "on_each_pair's_order": {"agree": 3, "disagree": 0}, "mean_difference": 0.0133, "mean_absolute_difference_as_percent_of_the_mean_size": 4.1, "mean_absolute_difference_in_changes_between_members_as_percent_of_their_mean_size": 9.7}}}, {"quantity": "the threshold at 0 K of dissociative ionisation, in eV", "methods_and_checks": ["A threshold is the least energy that an electron has to bring for the parts at rest, with no barrier or resonance calculated, and a negative one means that the step gives out energy. Single points in PySCF, in a triple-zeta basis with diffuse functions (quadruple zeta for CCSD(T)), on ωB97X-D3(BJ) structures, with a shared spin–orbit shift and, unless the value is vertical, zero-point energy. A member may never have been made. Each ion has the lowest form that any start reached. Other isomers weren't searched for, and may lie lower. The check that follows covers only the members that are marked as within it. On 16 measured thresholds of dissociative ionisation (of halomethanes, three hydrides and three carbonyls), ωB97M-V is off by a mean of 0.25 eV (2.1%), which passes the limit of 3% that was set beforehand, as do its trends."], "members": [{"member": "e⁻ + Al(OEt) → Al⁺ + OEt + 2 e⁻", "note": "OEt keeps 1 imaginary mode, of up to 64i cm⁻¹, which pushing the atoms that way didn't remove.", "ωB97M-V": 10.7, "PBE0-D3(BJ)": 10.85, "r²SCAN-D4": 10.93, "B2GP-PLYP-D3(BJ)": 10.92, "CCSD(T)": 11.04}, {"member": "e⁻ + Al(OEt)2 → Al(OEt)⁺ + OEt + 2 e⁻", "note": "OEt keeps 1 imaginary mode, of up to 64i cm⁻¹, which pushing the atoms that way didn't remove.", "ωB97M-V": 11.19, "PBE0-D3(BJ)": 11.18, "r²SCAN-D4": 11.16, "B2GP-PLYP-D3(BJ)": 11.27, "CCSD(T)": 11.38}, {"member": "e⁻ + Al(OEt)3 → Al(OEt)2⁺ (rearranged) + OEt + 2 e⁻", "note": "Al(OEt)2⁺ has 1 new Al–C contact at a bonding distance (2.26 Å). So this value isn't comparable with an intact ion's. OEt keeps 1 imaginary mode, of up to 64i cm⁻¹, which pushing the atoms that way didn't remove.", "ωB97M-V": 11.44, "PBE0-D3(BJ)": 11.27, "r²SCAN-D4": 11.28, "B2GP-PLYP-D3(BJ)": 11.56, "CCSD(T)": 11.64}], "agreement": {"margin": 0.05, "all methods": {"on_each_member's_sign": {"agree": 3, "disagree": 0}, "on_each_pair's_order": {"agree": 3, "disagree": 0}}, "PBE0-D3(BJ) against ωB97M-V": {"on_each_member's_sign": {"agree": 3, "disagree": 0}, "on_each_pair's_order": {"agree": 3, "disagree": 0}, "mean_difference": -0.01, "mean_absolute_difference_as_percent_of_the_mean_size": 1.0, "mean_absolute_difference_in_changes_between_members_as_percent_of_their_mean_size": 43.2}, "r²SCAN-D4 against ωB97M-V": {"on_each_member's_sign": {"agree": 3, "disagree": 0}, "on_each_pair's_order": {"agree": 3, "disagree": 0}, "mean_difference": 0.0133, "mean_absolute_difference_as_percent_of_the_mean_size": 1.3, "mean_absolute_difference_in_changes_between_members_as_percent_of_their_mean_size": 52.7}, "B2GP-PLYP-D3(BJ) against ωB97M-V": {"on_each_member's_sign": {"agree": 3, "disagree": 0}, "on_each_pair's_order": {"agree": 3, "disagree": 0}, "mean_difference": 0.14, "mean_absolute_difference_as_percent_of_the_mean_size": 1.3, "mean_absolute_difference_in_changes_between_members_as_percent_of_their_mean_size": 18.9}, "CCSD(T) against ωB97M-V": {"on_each_member's_sign": {"agree": 3, "disagree": 0}, "on_each_pair's_order": {"agree": 3, "disagree": 0}, "mean_difference": 0.243, "mean_absolute_difference_as_percent_of_the_mean_size": 2.2, "mean_absolute_difference_in_changes_between_members_as_percent_of_their_mean_size": 20.3}}}, {"quantity": "the threshold at 0 K of dissociative attachment, with the electron on what remains, in eV", "methods_and_checks": ["A threshold is the least energy that an electron has to bring for the parts at rest, with no barrier or resonance calculated, and a negative one means that the step gives out energy. Single points in PySCF, in a triple-zeta basis with diffuse functions (quadruple zeta for CCSD(T)), on ωB97X-D3(BJ) structures, with a shared spin–orbit shift and, unless the value is vertical, zero-point energy. A member may never have been made. Each ion has the lowest form that any start reached. Other isomers weren't searched for, and may lie lower. Thresholds of attachment aren't checked against measurements."], "members": [{"member": "e⁻ + Al(OEt) → Al⁻ + OEt", "note": "OEt keeps 1 imaginary mode, of up to 64i cm⁻¹, which pushing the atoms that way didn't remove.", "ωB97M-V": 4.72, "PBE0-D3(BJ)": 4.26, "r²SCAN-D4": 4.19, "B2GP-PLYP-D3(BJ)": 4.73, "CCSD(T)": 4.64}, {"member": "e⁻ + Al(OEt)3 → Al(OEt)2⁻ + OEt", "note": "OEt keeps 1 imaginary mode, of up to 64i cm⁻¹, which pushing the atoms that way didn't remove.", "ωB97M-V": 3.3, "PBE0-D3(BJ)": 3.15, "r²SCAN-D4": 3.21, "B2GP-PLYP-D3(BJ)": 3.49, "CCSD(T)": 3.4}], "agreement": {"margin": 0.05, "all methods": {"on_each_member's_sign": {"agree": 2, "disagree": 0}, "on_each_pair's_order": {"agree": 1, "disagree": 0}}, "PBE0-D3(BJ) against ωB97M-V": {"on_each_member's_sign": {"agree": 2, "disagree": 0}, "on_each_pair's_order": {"agree": 1, "disagree": 0}, "mean_difference": -0.305, "mean_absolute_difference_as_percent_of_the_mean_size": 7.6, "mean_absolute_difference_in_changes_between_members_as_percent_of_their_mean_size": 21.8}, "r²SCAN-D4 against ωB97M-V": {"on_each_member's_sign": {"agree": 2, "disagree": 0}, "on_each_pair's_order": {"agree": 1, "disagree": 0}, "mean_difference": -0.31, "mean_absolute_difference_as_percent_of_the_mean_size": 7.7, "mean_absolute_difference_in_changes_between_members_as_percent_of_their_mean_size": 31.0}, "B2GP-PLYP-D3(BJ) against ωB97M-V": {"on_each_member's_sign": {"agree": 2, "disagree": 0}, "on_each_pair's_order": {"agree": 1, "disagree": 0}, "mean_difference": 0.1, "mean_absolute_difference_as_percent_of_the_mean_size": 2.5, "mean_absolute_difference_in_changes_between_members_as_percent_of_their_mean_size": 12.7}, "CCSD(T) against ωB97M-V": {"on_each_member's_sign": {"agree": 2, "disagree": 0}, "on_each_pair's_order": {"agree": 1, "disagree": 0}, "mean_difference": 0.01, "mean_absolute_difference_as_percent_of_the_mean_size": 2.2, "mean_absolute_difference_in_changes_between_members_as_percent_of_their_mean_size": 12.7}}}]}